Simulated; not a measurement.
{"property": "capture of carriers at a defect's level", "host": "Hf₀.₅Zr₀.₅O₂ in hafnia's polar orthorhombic form, with Hf and Zr in alternate (001) planes", "formula": "HfZrO4", "space_group": "Pc", "defect": "Ga on a site of Hf next to La on a site of Hf", "symbol": "Ga_Hf–La_Hf", "level": "(-1/-2)", "series": ["Capture at the levels of Ga_Hf–La_Hf in Hf₀.₅Zr₀.₅O₂ in hafnia's polar orthorhombic form, with Hf and Zr in alternate (001) planes", "Capture at the (-1/-2) level of Ga_Hf in Hf₀.₅Zr₀.₅O₂ in hafnia's polar orthorhombic form, with Hf and Zr in alternate (001) planes, alone and with a neighbouring defect", "Capture at the (-1/-2) level of La_Hf in Hf₀.₅Zr₀.₅O₂ in hafnia's polar orthorhombic form, with Hf and Zr in alternate (001) planes, alone and with a neighbouring defect"], "method": "Every value is calculated by DFT, and not measured, in our plane-wave PAW DFT code. Each is under its method's name: the screened hybrid HSE06; DD-r²SCAN, which is r²SCAN with a share of 1/ε∞ = 0.205 of unscreened exact exchange; the middle-range hybrid HISS; or plain r²SCAN, whose gap is too narrow. The cell has 144 sites, on r²SCAN's lattice, with one mean-value k-point and smooth cutoffs centred on 510 eV (HSE06 and HISS) and 540 eV (DD-r²SCAN and r²SCAN). Each charge's start came from a search of many sites, shapes and spins in r²SCAN and HSE06, on an earlier build. HSE06 relaxed those starts. To find two states that a downhill path joins, one charge's structure is then given the other charge and relaxed. Each method relaxed both states at those spins, and followed each along the line through the minima, with closed shells kept unpolarised. Lower electronic states were searched for at both minima's structures, and not at the other points. The points take a looser SCF tolerance than the default, which moved a test's energy by under 0.2 meV. Where the carrier leaves its orbital on the defect, the difference of the two curves is extended as a straight line. Levels have Kumagai and Oba's correction (Phys. Rev. B 89, 195205), and count from that method's own band edges. The ions beyond the cell are added, as a second vibration that a point charge displaces, to the relaxation energies, Huang–Rhys factors, light, barriers and cross-sections. Cross-sections follow Alkauskas, Yan and Van de Walle (Phys. Rev. B 90, 075202), on each method's anharmonic curves. All take HSE06's electron–phonon coupling with the bands within 26 meV of the edge, uncorrected for the cell's charge, and a point charge's Sommerfeld factor at HSE06's harmonic mean mass. That analysis is by our own code. There is no spin–orbit coupling, dispersion term, vibrational entropy or narrowing of the gap by vibrations.", "lab_check": {"result": "This kind missed most of the marks that were set before it was compared with measurements. Only its levels passed. The figures are HSE06's, mostly for Si, Ge and GaN, and no gate oxide or silicon nitride was checked.", "levels": "Passed in HSE06 and DD-r²SCAN, and missed in the other two. 55 of 57 were found, and missed by 0.13 eV on average (10% of the gap), and by up to 0.67. DD-r²SCAN's missed by 0.13, HISS's by 0.18 and r²SCAN's by 0.28. Differences within a host missed by 0.14 eV, which is 90% of their mean size, though those over 0.2 eV had the right sign in 93% of pairs. The only three in oxides (Ga₂O₃ and ZnO) were all about 0.4 eV too shallow (34 to 71% of their depth). HSE06's gaps of GaN and AlN are 8% too narrow, and the other hybrids' 5 to 16% too wide. Oxides' gaps may be further off.", "relaxation_energies": "Missed. 20 were too large by 0.17 eV on average (53% of the measured mean), as an offset and not a factor, and the other hybrids' were larger still. In GaN about 0.07 eV of that comes from how the measured ones are defined. Changes within a host were good to 28%, and those over 0.1 eV had the right sign in 96% of pairs. Ten phonon energies were 37% too low, largely as they leave out the ions beyond the cell.", "light": "Missed. All 16 energies were too low, by 0.45 eV on average (17%; DD-r²SCAN's missed by 12% and HISS's by 11%) and by up to 1.3 in ZnO, though changes over 0.2 eV within a host all had the right sign. Ten widths in GaN were within 11% on average, but their order was unreliable.", "cross_sections": "Missed badly. 30 of 44 got a value. The 16 that release under three times their relaxation energy were off by a median factor of 10, and by up to 10⁵. The other 14 were off by a median factor of about 6,000, and by up to 10¹⁰ or more, nearly all too low, as were all 7 at attractive centres.", "barriers": "Missed. The cross-sections' own had a value for only 11, which missed by 0.02 eV on average, or as much as their size. Of the 16 classical barriers on the curves, 8 were under 0.1 eV, and the rest were 0.12 to 2.3 eV. So a high barrier or a small cross-section here doesn't show that the real capture is slow."}, "known_error": "A random sample, of 69 levels of 25 defects, was repeated in HSE06 in a cell about twice as large, at one k-point. In gaps over 2 eV the levels moved by 0.3% of the gap on average, the relaxation energies by 1.5% of their mean and the barriers by 5% of theirs. In narrower gaps those were 1.3%, 7% and 27%, the last mostly in a few cases. Cross-sections typically moved under twofold, but at worst by over 10⁵ (in Ge). By the later, fuller set of those repeats, about one in nine distances between the minima, and one in seven Huang–Rhys factors, moved by 10% or more. Searching 26 crossings in all coordinates changed their barriers by about 20% of their mean, and lowered 5 by over 0.1 eV. In a small cell, VASP's HSE06 repeated 172 sums of the two relaxation energies to 0.3% of their mean in the wider gaps, and to 0.5% in the narrower. In one more it ended in another electronic state, and was 55% higher. A barrier that rests on an extended curve is rough. Searching 61 defects again, with three times the random moves, found a lower state at 7 of their 183 stable charges (4%).", "definitions": "Q is the mass-weighted distance along the straight line from the higher charge's minimum (x = 0) to the lower's (x = 1). A charge's relaxation energy is its energy at the other's structure above its own minimum. Its phonon energy is from the cell's curvature along Q about that minimum, and its Huang–Rhys factor counts the phonons in its relaxation. A barrier on the curves is the least classical energy at which the two states meet, with the carrier at its band's edge. Tunnelling or a crossing off the line can make a real activation energy far lower, and a repulsive centre's field adds to it. Marcus's is (released − λ)²/4λ, for the mean relaxation energy λ, where the two are within twofold. A capture is inverted if it releases more than the final charge's relaxation energy. Light's energies are vertical ones, between the level and that band's edge. They're given where they lie in the gap and both charges keep the carrier on the defect, and don't show that it glows. A width is at half height, for a Gaussian. It takes one vibration along the line for all those in the cell, and so is narrower than they would give wherever soft and stiff ones both take part. A cross-section is for direct capture by many phonons alone, into one final structure, and is the coefficient over √(3kT/m), with the density-of-states mass. It leaves out capture through excited or hydrogen-like states, other vibrations, Auger capture and light, so a real one can be far larger. The carrier is taken to be in its band, though many oxides trap holes by themselves. A host's atom between the sites, with an empty site beside it, has sometimes just swung aside by about 1 Å, with its bonds whole. A small v is a vacancy.", "notes_with_values_in_HSE06_unless_they_name_another_method": ["In this host HSE06 traps a hole with no defect, about 0.35 eV from its band's edge. So a defect binds one only by as much as its level is deeper than that.", "Some of these results are doubtful; see the notes after them."], "band_gap_eV": {"HSE06": 5.62, "DD-r²SCAN": 6.33, "HISS": 6.49, "r²SCAN": 4.47}, "level_above_valence_band_eV": {"HSE06": 1.27, "DD-r²SCAN": 1.64, "HISS": 1.73, "r²SCAN": 0.62}, "distance_between_the_minima_u½Å": {"HSE06": 2.74, "DD-r²SCAN": 2.77, "HISS": 2.77, "r²SCAN": 2.6}, "longest_move_of_an_atom_Å": {"HSE06": 0.24, "DD-r²SCAN": 0.24, "HISS": 0.24, "r²SCAN": 0.22}, "part_of_each_relaxation_energy_from_ions_beyond_the_cell_eV": 0.29, "states": [{"charge": -1, "net_spin_μB": 1, "structure_in_HSE06": "One La lies on a 7-fold site of Hf, with 8 O at 2.31 to 2.92 Å. One Ga lies 0.40 Å from a 7-fold site of Hf, with 4 O at 1.88 to 1.93 Å. Those two atoms are 3.50 Å apart.", "relaxation_is_a_rough_one_from_an_extended_curve_in": "r²SCAN", "relaxation_energy_eV": {"HSE06": 1.2, "DD-r²SCAN": 1.28, "HISS": 1.44, "r²SCAN": 0.84}, "phonon_energy_meV": {"HSE06": 37, "DD-r²SCAN": 37, "HISS": 39, "r²SCAN": 32}, "Huang_Rhys_factor": {"HSE06": 28.0, "DD-r²SCAN": 30.0, "HISS": 33.0, "r²SCAN": 20.0}}, {"charge": -2, "net_spin_μB": 0, "structure_in_HSE06": "One La lies on a 7-fold site of Hf, with 8 O at 2.30 to 2.98 Å. One Ga lies 0.34 Å from a 7-fold site of Hf, with 5 O at 1.91 to 2.30 Å. Those two atoms are 3.47 Å apart.", "relaxation_energy_eV": {"HSE06": 1.67, "DD-r²SCAN": 1.72, "HISS": 1.84, "r²SCAN": 1.42}, "phonon_energy_meV": {"HSE06": 38, "DD-r²SCAN": 38, "HISS": 39, "r²SCAN": 36}, "Huang_Rhys_factor": {"HSE06": 40.0, "DD-r²SCAN": 41.0, "HISS": 43.0, "r²SCAN": 35.0}}], "electron_capture": {"reaction": "Ga_Hf–La_Hf(-1) + e⁻ → Ga_Hf–La_Hf(-2)", "centre": "repulsive", "energy_released_eV": {"HSE06": 4.35, "DD-r²SCAN": 4.69, "HISS": 4.76, "r²SCAN": 3.84}, "Marcus's_barrier_eV": {"HSE06": 1.49, "DD-r²SCAN": 1.7, "HISS": 1.49, "r²SCAN": 1.64}, "emitted_light_eV": {"HSE06": 2.68, "DD-r²SCAN": 2.98, "HISS": 2.92, "r²SCAN": 2.43}, "its_width_at_0_K_eV": {"HSE06": 0.7, "DD-r²SCAN": 0.71, "HISS": 0.74, "r²SCAN": 0.65}, "absorbed_light_that_frees_the_carrier_eV": {"HSE06": 5.55, "DD-r²SCAN": 5.97, "HISS": 6.2}, "direct_multiphonon_cross_section_at_300_K_cm²": {"HSE06": "under 1e-24", "DD-r²SCAN": "under 1e-24", "HISS": "under 1e-24", "r²SCAN": "under 1e-24"}, "in_HSE06": {"coupling_eV_per_u½Å": 0.014, "coupling_taken_at": "Ga_Hf–La_Hf(-2)", "Sommerfeld_factor_at_300_K": 0.015}}, "hole_capture": {"reaction": "Ga_Hf–La_Hf(-2) + h⁺ → Ga_Hf–La_Hf(-1)", "centre": "attractive", "energy_released_eV": {"HSE06": 1.27, "DD-r²SCAN": 1.64, "HISS": 1.73, "r²SCAN": 0.62}, "barrier_rests_on_an_extended_curve_in": "HSE06, DD-r²SCAN, HISS and r²SCAN", "barrier_on_the_curves_eV": {"HSE06": 0.0, "DD-r²SCAN": 0.04, "HISS": 0.02, "r²SCAN": 0.02}, "Marcus's_barrier_eV": {"HSE06": 0.0, "DD-r²SCAN": 0.0, "HISS": 0.0, "r²SCAN": 0.06}, "emitted_light_eV": {"HSE06": 0.07, "DD-r²SCAN": 0.36, "HISS": 0.29}, "absorbed_light_that_frees_the_carrier_eV": {"HSE06": 2.94, "DD-r²SCAN": 3.36, "HISS": 3.57, "r²SCAN": 2.04}, "doubts_on_the_cross_section": "A value over 1.7e-14 cm² passes what s-wave scattering allows at 300 K, so it only shows that the capture is very fast.", "direct_multiphonon_cross_section_at_300_K_cm²": {"HSE06": 1.3e-12, "DD-r²SCAN": 5e-13, "HISS": 7.3e-13, "r²SCAN": 7.3e-13}, "its_range_among_the_hybrids_in_decades": 0.4, "in_HSE06": {"coupling_eV_per_u½Å": 0.052, "coupling_taken_at": "Ga_Hf–La_Hf(-1)", "Sommerfeld_factor_at_300_K": 18.0, "coefficient_at_300_K_cm³_per_s": 9.9e-06, "cross_section_cm²": {"150 K": 2.8e-12, "450 K": 8.2e-13}, "its_activation_energy_near_300_K_eV": -0.03}}, "agreement_between_methods": {"the_level_lies": {"in the gap's lower half": "HSE06, DD-r²SCAN, HISS and r²SCAN"}, "the_lower_barrier_on_the_curves_is": {"the hole's": "HSE06, DD-r²SCAN, HISS and r²SCAN"}, "the_electron's_capture_is": {"inverted": "HSE06, DD-r²SCAN, HISS and r²SCAN"}, "the_hole's_capture_is": {"inverted": "HSE06, DD-r²SCAN and HISS", "not inverted": "r²SCAN"}, "range_of_λ_among_the_hybrids_as_percent_of_its_mean": 14}, "atoms_in_HSE06": {"orbital_that_takes_the_carrier": "By Löwdin's projections at x = 0.5 and one k-point, which can make like atoms differ, it has 43% on O13 (mostly p), 33% on O4 (mostly p) and 6% on O14 (mostly p), and 3% on the half of the atoms that is furthest from the defect.", "bonds_and_near_distances_that_change_most_Å_from_-1_to_-2": ["O4–O13 2.09 → 2.48", "O9–Ga1 2.456 → 2.301", "O4–La1 2.443 → 2.301", "Zr2–O13 2.149 → 2.011", "O15–Zr1 2.203 → 2.323", "Zr1–O4 2.126 → 2.030", "Hf1–O13 2.134 → 2.064"], "columns": "atom | place at x = 0, in Å from the defect's middle | move to x = 1, in Å | moments at x = 0 and 1, in μB | Bader charges likewise", "nearest_atoms": ["La1 | 1.33 -1.13 -0.13 | 0.02 -0.05 0.00 | 0.03 0.00 | 2.19 2.18", "Ga1 | -1.33 1.13 0.13 | 0.11 0.01 -0.02 | 0.00 0.00 | 2.02 2.02", "O1 | -2.02 -0.35 -0.80 | -0.03 0.02 0.01 | 0.00 0.00 | -1.37 -1.37", "O2 | -2.49 2.28 1.07 | 0.01 -0.02 -0.02 | 0.00 0.00 | -1.36 -1.36", "O3 | -0.54 0.26 1.64 | 0.00 0.00 0.04 | 0.00 0.00 | -1.38 -1.38", "O4 | 0.32 0.96 -0.87 | 0.03 -0.23 -0.04 | 0.41 0.00 | -1.10 -1.34", "O5 | -0.01 -2.45 1.22 | 0.00 -0.02 0.02 | 0.00 0.00 | -1.37 -1.37", "O6 | 3.33 -0.24 -0.94 | 0.02 -0.01 0.00 | 0.00 0.00 | -1.37 -1.37", "O7 | 2.09 -0.26 1.93 | 0.00 -0.01 0.01 | 0.00 0.00 | -1.35 -1.35", "O8 | -0.22 -2.42 -1.47 | -0.01 -0.03 0.00 | 0.00 0.00 | -1.38 -1.38", "O9 | 0.12 2.80 1.20 | -0.03 -0.06 -0.08 | 0.00 0.00 | -1.37 -1.38", "O10 | 2.61 -2.77 -1.46 | 0.01 -0.02 -0.01 | 0.00 0.00 | -1.39 -1.39", "O11 | 2.76 -2.71 1.18 | 0.03 -0.03 0.02 | 0.01 0.00 | -1.37 -1.38", "O12 | -2.78 2.44 -1.46 | -0.01 0.02 -0.01 | 0.00 0.00 | -1.36 -1.36", "Zr1 | 1.15 1.45 -2.76 | -0.08 0.00 0.10 | 0.00 0.00 | 2.72 2.72", "Zr2 | -1.54 3.72 -2.68 | 0.06 -0.01 0.02 | 0.02 0.00 | 2.74 2.73", "Hf1 | 1.52 3.69 -0.10 | -0.04 0.01 -0.05 | 0.00 0.00 | 2.78 2.77", "O14 | 0.63 5.42 -0.81 | 0.04 0.10 0.06 | 0.03 0.00 | -1.37 -1.38", "O15 | 2.74 2.36 -3.98 | 0.01 0.02 0.01 | 0.00 0.00 | -1.39 -1.39"]}, "curves_in_HSE06": {"columns": "x | Q in u½Å | the cell's energy in eV above its own minimum, of Ga_Hf–La_Hf(-1) | of Ga_Hf–La_Hf(-2). Brackets mark a point that the curve leaves out, as one charge's electrons are changing their state there or before it, and a dash one that wasn't obtained.", "points": ["-1.26 | -3.46 | 2.621 | (7.588)", "-0.97 | -2.65 | 1.431 | 5.901", "-0.67 | -1.82 | 0.628 | 4.136", "-0.36 | -0.97 | 0.165 | 2.641", "0.00 | 0.00 | 0.000 | 1.383", "0.25 | 0.68 | 0.071 | 0.759", "0.50 | 1.37 | 0.269 | 0.330", "0.75 | 2.05 | 0.565 | 0.081", "1.00 | 2.74 | 0.911 | 0.000", "1.33 | 3.63 | (1.230) | 0.134", "1.70 | 4.64 | – | 0.593", "2.08 | 5.68 | – | 1.394", "2.48 | 6.79 | – | 2.595"]}, "host_crystal": {"primitive_cell_Å": ["0.0000 5.0511 0.0000", "-0.0077 0.0000 5.0781", "5.2654 0.0000 -0.0080"], "supercell_matrix": [[-2, 1, -1], [1, -2, -1], [-1, -2, 1]], "nearest_image_Å": 12.5, "means_over_directions_in_r²SCAN": {"optical_permittivity": 4.88, "static_permittivity": 23.6, "mean_longitudinal_optical_phonon_meV": 83}, "masses_of_one_band_and_valley_in_HSE06": {"electron": {"density_of_states": 1.8, "harmonic_mean": 1.8}, "hole": {"density_of_states": 2.5, "harmonic_mean": 1.7}}}, "notes_on_the_results": {"notes_with_values_in_HSE06_unless_they_name_another_method": ["Ga_Hf–La_Hf(-1) is never the lowest charge (a negative U), by at least 0.32 eV: 0 and -2 are equal at 1.58 eV from the valence band's edge."]}, "run_times": ["HSE06 relaxation and search for lower electronic states in our DFT code, 3 runs (144 atoms): 31 to 45 s each on one H100.", "HSE06 in our DFT code: both charges' relaxations, the points of both curves, and the searches for lower electronic states (144 atoms): 251 s on one H100.", "HSE06 relaxation of the perfect supercell, and band edges in the primitive cell, in our DFT code (144 atoms): 24 s on one H200.", "HSE06 electron–phonon couplings with the band edges in our DFT code (144 atoms): 174 s on one H100.", "DD-r²SCAN in our DFT code: both charges' relaxations, the points of both curves, and the searches for lower electronic states (144 atoms): 242 s on one H100.", "DD-r²SCAN relaxation of the perfect supercell, and band edges in the primitive cell, in our DFT code (144 atoms): 24 s on one H200.", "HISS in our DFT code: both charges' relaxations, the points of both curves, and the searches for lower electronic states (144 atoms): 318 s on one H100.", "HISS relaxation of the perfect supercell, and band edges in the primitive cell, in our DFT code (144 atoms): 34 s on one H200.", "r²SCAN in our DFT code: both charges' relaxations, the points of both curves, and the searches for lower electronic states (144 atoms): 932 s on 32 vCPUs (Intel Xeon 6975P-C).", "r²SCAN relaxation of the perfect supercell, and band edges in the primitive cell, in our DFT code (144 atoms): 17 s on 32 vCPUs (AMD EPYC)."]}